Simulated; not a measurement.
{"formula": "CsRb(NH2)2", "space_group": "Pm", "property": "orbital make-up of the electronic states", "method": {"name": "r²SCAN+rVV10, with Löwdin's projections of the states", "program": "our DFT code", "known_error": "In our tests on 61 crystals, our DFT code and VASP agreed within 0.05 eV on a centre and 1 point on a share nine times in ten, but another choice of orbitals often changes a share by 10 to 60% of itself, and typically moves a centre by 0.1 eV, or by 0.3 for an early metal's d and 0.7 for a metal's p."}, "notes": ["Our DFT code projects the states on free atoms' orbitals, made orthogonal by Löwdin's method, and our own script averages over energy, so counts and shares are approximate.", "A shell's centre is the mean energy of the middle 80% of its filled states, over all its element's atoms, and its marks are the means around their 10% and 90% points. Its count includes its share of the bonds, so a formally empty shell has one too.", "What a shell has below the lowest energy that is counted, as in the 2s bands of N, O and F, is left out, so its count can be short.", "Energies are from the valence-band top, and states are counted down to −12 eV, or −17 for Cs 5p and Rb 4p. A shell may have gaps between its marks, so its centre is a mean and needn't be a level. Weight in a distant band can pull a mark far out, and the centre too.", "The shares of the highest filled and the lowest empty state are means over any states that are degenerate with them. Those within 0.3 eV can differ, since a flatter band nearby can outweigh that state.", "The empty d shell of Cs isn't projected on, so the other atoms' shares take in part of that weight.", "These states are calculated without spin–orbit coupling, which would split Cs 5p and Rb 4p.", "The remaining notes are on the crystal's structure and ground state.", "The gap in r²SCAN+rVV10 is typically 20 to 30% too narrow, by our tests."], "caution": "Some of these results are doubtful; see the notes after them.", "structure": {"cell": {"a": 4.933, "b": 4.006, "c": 6.516, "beta": 98.68}, "sites": [["Cs", "1a", 0, 0, 0], ["Rb", "1b", 0.4114, 0.5, 0.6041], ["N", "1a", 0.9131, 0, 0.5315], ["N", "1b", 0.4763, 0.5, 0.0853], ["H", "2c", 0.5434, 0.3023, 0.1793], ["H", "2c", 0.8755, 0.1971, 0.4308]], "relaxed_in": "r²SCAN+rVV10", "starting_structure": "a calculated one from the Open Quantum Materials Database"}, "values": {"filled_shells": {"Cs 5p": {"electrons_per_atom": 5.9, "centre_eV": -8.05, "lower_mark_eV": -8.4, "upper_mark_eV": -7.2}, "Rb 4p": {"electrons_per_atom": 6.0, "centre_eV": -10.86, "lower_mark_eV": -11.0, "upper_mark_eV": -10.7}, "N 2p": {"electrons_per_atom": 4.5, "centre_eV": -2.42, "lower_mark_eV": -6.1, "upper_mark_eV": -0.3}, "H 1s": {"electrons_per_atom": 0.5, "centre_eV": -5.65, "lower_mark_eV": -6.8, "upper_mark_eV": -3.1}}, "shares_within_0.3_eV_of_the_valence_band_top_percent": {"N 2p": 92, "the rest": 8}, "shares_within_0.3_eV_of_the_conduction_band_bottom_percent": {"H 1s": 6, "N 2p": 4, "the rest": 90}, "shares_of_the_highest_filled_state_percent": {"N 2p": 92, "the rest": 8}, "shares_of_the_lowest_empty_state_percent": {"H 1s": 6, "N 2p": 2, "the rest": 92}}, "ground_state": {"method": "r²SCAN+rVV10", "program": "our DFT code", "energy_above_hull_meV_per_atom": 7, "magnetic_order": "none"}, "notes_on_the_results": {"notes": ["The highest energy at which Cs 5p holds most of the states is −7.46 eV, and the next band begins 1.05 eV above that. The highest energy at which Rb 4p holds most of the states is −10.61 eV, and the next band begins 2.00 eV above that.", "The rest of the states lies in shells that aren't named, such as most elements' outer s, or in no orbital, as between the atoms. At the conduction-band bottom it is so large that the named shells are a poor description. Most metals' empty p shells aren't projected on, so their neighbours' counts and shares take in part of that weight."]}, "run_times": {"this_property": ["Our DFT code, r²SCAN+rVV10 single point with density of states (8 atoms, 120 k-points, 1,512-point k-mesh for the density of states): 18 s on 16 vCPUs (Intel Xeon)."]}}